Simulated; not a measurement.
{"material": "MgPd on diamond(111)", "family": "contacts to diamond", "design": {"semiconductor": "diamond", "face": "(111)", "contact": "MgPd", "termination": null}, "name": "MgPd on diamond(111)", "semiconductor": "diamond", "semiconductor_face": "(111)", "contact": "MgPd", "contact_structure": "relaxed from COD 1538006", "contact_space_group": "Pm-3m", "spin": "none, so any magnetic order is left out", "terminating_element": null, "segregated_element": null, "method": "Periodic cells of alternating semiconductor and contact, each with two interfaces and its own orientation of the contact, which takes the strain. The learned potential PET-MAD chose each cell's endings and arrangement. Our DFT code then relaxed all but the semiconductor's middle in r²SCAN (PAW, 480 eV). A barrier joins r²SCAN's Fermi level to the bulk's HSE06 band edges through the electrostatic potential in that middle, with spin–orbit coupling in the valence edge. It and the interface energy are means of the cell's two interfaces. The interface energy is against the bulk semiconductor and the strained contact, whose strain energy is the learned potential's, at the chemical potentials given, which are in the middle of any range that is left free, and against the pure element for any added atoms. That with no reservoir has each cell at the potentials that favour it least, of those that the two crystals allow. A relaxation has settled once its forces are under 0.12 eV/Å and the next step promises under 0.03 eV, or once they are under 0.35 eV/Å and two steps have gained under 0.03 eV.", "check_against_measurements": {"summary": "This method failed its comparison with measurements on such contacts. Against published hole barriers of 38 contacts on bare or terminated diamond, it was 0.62 eV off (root mean square), and 0.31 eV too high on average. The difference between two contacts or terminations was 0.66 eV off, which ties with the 0.67 eV of predicting none. Compounds and interface energies are unchecked. That comparison came before terminated faces were made to keep their order, and a rerun of most of those cases was no better. The calculated gap is 5.30 eV, against a measured 5.47 (as quoted by Baumann and Nemanich, Journal of Applied Physics 83, 2072, 1998). So these values are this method's, and aren't known to be a real contact's.", "properties": {}}, "notes": ["every interface is clean and at 0 K; the search lets the outer 3 to 4 Å of each crystal mix, which for a reactive metal can take up most or all of the contact, as that may be only 11 Å thick", "the search is short and can miss the lowest arrangement, and the barriers have no image lowering or band bending", "the k-mesh is shifted to leave out the zone's centre, so states at a band's very edge aren't sampled; a negative barrier means that the Fermi level lies in the band, and its size is rough", "VASP supplied the band edges' small steps from the k-mesh to the true extrema, and the spin–orbit shift"], "electron_barrier_eV": 4.08, "hole_barrier_eV": 1.22, "hse06_band_gap_eV": 5.3, "interface_energy_J_per_m2": 3.6, "interface_energy_with_no_reservoir_J_per_m2": 3.9, "values_are": "means over the cells", "cells_without_a_result": 0, "barrier_standard_error_eV": 0.07, "barrier_standard_error_is": "from the 0.14 eV by which such a contact's cells usually scatter", "chemical_potentials_against_the_elements_eV": {"C": 0.0, "Mg": -0.72, "Pd": -0.72}, "cells": [{"contact_face": "(100)", "contact_strains_percent": [-2.3, -5.9], "area_angstrom2": 27.4, "formula": "C100Mg15Pd12", "electron_barrier_eV": 4.16, "hole_barrier_eV": 1.13, "interface_energy_J_per_m2": 3.33, "k_mesh": [6, 4, 1], "largest_force_eV_per_angstrom": 0.301, "relaxation_settled": true, "thickest_mixed_layer_angstrom": 0.0, "contact_atoms": 27, "contact_atoms_over_3.6_angstrom_from_the_semiconductors": 21, "structure_from_the_learned_potential": {"lattice_angstrom": [[0.0, 4.361, 0.0], [-6.294, -2.18, 0.0], [-1.177, -1.388, 36.477]], "species": ["Pd", "Pd", "Pd", "Mg", "Mg", "Mg", "C", "C", "C", "C", "C", "C", "C", "C", "C", "C", "C", "C", "C", "C", "C", "C", "C", "C", "C", "C", "C", "C", "C", "C", "C", "C", "C", "C", "C", "C", "C", "C", "C", "C", "C", "C", "C", "C", "C", "C", "C", "C", "C", "C", "C", "C", "C", "C", "C", "C", "C", "C", "C", "C", "C", "C", "C", "C", "C", "C", "C", "C", "C", "C", "C", "C", "C", "C", "C", "C", "C", "C", "C", "C", "C", "C", "C", "C", "C", "C", "C", "C", "C", "C", "C", "C", "C", "C", "C", "C", "C", "C", "C", "C", "C", "C", "C", "C", "C", "C", "Mg", "Mg", "Mg", "Pd", "Pd", "Pd", "Mg", "Mg", "Mg", "Pd", "Pd", "Pd", "Mg", "Mg", "Mg", "Pd", "Pd", "Pd", "Mg", "Mg", "Mg"], "cartesian_positions_angstrom": [[-5.54, 1.052, -14.24], [-3.428, -1.135, -14.24], [-1.34, 1.085, -14.227], [-5.499, -1.161, -12.404], [-3.482, 0.976, -12.384], [-1.329, 3.369, -12.368], [-0.004, 4.356, -10.544], [-5.026, 0.001, -10.535], [-2.518, -0.002, -10.54], [-1.256, 2.164, -10.511], [-3.777, 2.183, -10.527], [-6.288, 0.722, -10.093], [-1.258, 0.72, -10.085], [-2.516, 2.903, -10.089], [-5.031, -1.461, -10.076], [-3.777, 0.722, -10.064], [-1.257, 0.727, -8.472], [-5.037, -1.452, -8.473], [-6.287, 0.73, -8.474], [-3.776, 0.72, -8.463], [-2.519, 2.906, -8.471], [-3.776, -0.736, -7.967], [0.002, 1.457, -7.972], [-1.258, 3.633, -7.979], [-2.516, 1.453, -7.97], [-5.03, 1.456, -7.966], [-6.293, -0.724, -6.422], [-3.779, -0.734, -6.42], [-1.264, 3.636, -6.428], [-2.514, 1.457, -6.42], [-5.041, 1.455, -6.418], [-5.033, 0.001, -5.91], [-2.525, 0.002, -5.908], [-3.778, 2.174, -5.908], [-0.006, 0.003, -5.906], [-1.255, 2.184, -5.905], [-5.033, -0.0, -4.369], [-2.521, -0.004, -4.365], [-1.26, 2.177, -4.363], [-6.298, 2.178, -4.364], [-3.776, 2.183, -4.369], [-5.037, -1.455, -3.855], [-2.518, 2.905, -3.849], [-3.777, 0.73, -3.854], [0.002, 2.904, -3.852], [-1.263, 0.723, -3.852], [-5.036, -1.454, -2.313], [-2.518, 2.907, -2.313], [-3.777, 0.727, -2.313], [0.0, 2.907, -2.313], [-1.259, 0.727, -2.313], [-3.777, -0.727, -1.799], [-1.259, 3.634, -1.799], [-2.518, 1.454, -1.799], [-5.036, 1.454, -1.799], [0.0, 1.454, -1.799], [-3.777, -0.727, -0.257], [-1.259, 3.634, -0.257], [-2.518, 1.454, -0.257], [-5.036, 1.454, -0.257], [0.0, 1.454, -0.257], [-2.518, 0.0, 0.257], [0.0, 4.361, 0.257], [-1.259, 2.18, 0.257], [-3.777, 2.18, 0.257], [-5.036, 0.0, 0.257], [-2.518, 0.0, 1.799], [0.0, 4.361, 1.799], [-1.259, 2.18, 1.799], [-3.777, 2.18, 1.799], [-5.036, 0.0, 1.799], [-1.259, 0.727, 2.313], [-5.036, -1.454, 2.313], [0.0, 2.907, 2.313], [-2.518, 2.907, 2.313], [-3.777, 0.727, 2.313], [-1.264, 0.726, 3.851], [-5.041, -1.448, 3.852], [-0.005, 2.91, 3.854], [-2.519, 2.902, 3.852], [-3.778, 0.729, 3.852], [-5.038, 1.458, 4.362], [-3.777, -0.727, 4.359], [-2.52, 1.452, 4.367], [-1.266, 3.634, 4.365], [-6.303, -0.726, 4.36], [-5.033, 1.453, 5.915], [-3.767, -0.723, 5.91], [-2.52, 1.457, 5.916], [-1.257, 3.637, 5.914], [-6.295, -0.72, 5.909], [-3.778, 2.187, 6.409], [-2.513, 0.005, 6.41], [0.002, 0.005, 6.405], [-1.26, 2.184, 6.412], [-5.03, -0.003, 6.41], [0.008, 0.008, 8.002], [-5.031, 0.004, 8.007], [-2.51, 0.007, 8.017], [-3.772, 2.18, 8.023], [-1.249, 2.183, 8.025], [-2.511, 2.923, 8.445], [-5.032, -1.458, 8.469], [0.013, 2.908, 8.468], [-3.767, 0.728, 8.48], [-1.255, 0.729, 8.48], [-2.51, 1.728, 10.313], [-4.662, -0.256, 10.334], [-0.365, 4.102, 10.334], [-2.513, -0.351, 12.176], [-0.421, 1.862, 12.189], [-4.605, 1.863, 12.189], [-0.418, 4.04, 13.835], [-4.61, -0.321, 13.835], [-2.514, 1.842, 13.839], [-0.416, 1.854, 15.539], [-4.612, 1.854, 15.539], [-2.514, -0.332, 15.542], [-0.416, 4.034, 17.213], [-4.613, -0.328, 17.213], [-2.515, 1.853, 17.213], [-0.416, 1.85, 18.887], [-4.613, 1.848, 18.888], [-2.514, -0.325, 18.886], [-0.419, 4.029, 20.592], [-4.612, -0.336, 20.591], [-2.515, 1.865, 20.588]]}, "structure_relaxed_in_r2scan": {"lattice_angstrom": [[0.0, 4.361, 0.0], [-6.294, -2.18, 0.0], [-1.166, -1.406, 36.557]], "species": ["Pd", "Pd", "Pd", "Mg", "Mg", "Mg", "C", "C", "C", "C", "C", "C", "C", "C", "C", "C", "C", "C", "C", "C", "C", "C", "C", "C", "C", "C", "C", "C", "C", "C", "C", "C", "C", "C", "C", "C", "C", "C", "C", "C", "C", "C", "C", "C", "C", "C", "C", "C", "C", "C", "C", "C", "C", "C", "C", "C", "C", "C", "C", "C", "C", "C", "C", "C", "C", "C", "C", "C", "C", "C", "C", "C", "C", "C", "C", "C", "C", "C", "C", "C", "C", "C", "C", "C", "C", "C", "C", "C", "C", "C", "C", "C", "C", "C", "C", "C", "C", "C", "C", "C", "C", "C", "C", "C", "C", "C", "Mg", "Mg", "Mg", "Pd", "Pd", "Pd", "Mg", "Mg", "Mg", "Pd", "Pd", "Pd", "Mg", "Mg", "Mg", "Pd", "Pd", "Pd", "Mg", "Mg", "Mg"], "cartesian_positions_angstrom": [[-5.545, 1.066, -14.164], [-3.431, -1.125, -14.158], [-1.344, 1.118, -14.148], [-5.511, -1.147, -12.357], [-3.475, 0.995, -12.347], [-1.33, 3.393, -12.305], [-0.019, 4.354, -10.527], [-5.04, 0.008, -10.514], [-2.524, -0.003, -10.531], [-1.261, 2.161, -10.496], [-3.789, 2.19, -10.504], [-6.297, 0.725, -10.075], [-1.272, 0.723, -10.071], [-2.526, 2.904, -10.078], [-5.044, -1.456, -10.06], [-3.788, 0.726, -10.054], [-1.26, 0.728, -8.478], [-5.038, -1.448, -8.47], [-6.292, 0.726, -8.474], [-3.78, 0.723, -8.468], [-2.516, 2.907, -8.474], [-3.775, -0.729, -7.972], [-0.004, 1.452, -7.975], [-1.255, 3.636, -7.981], [-2.521, 1.452, -7.976], [-5.036, 1.459, -7.978], [-6.296, -0.722, -6.421], [-3.775, -0.727, -6.419], [-1.257, 3.633, -6.424], [-2.518, 1.451, -6.42], [-5.037, 1.457, -6.421], [-5.033, 0.001, -5.912], [-2.515, -0.003, -5.91], [-3.775, 2.182, -5.914], [-0.002, 0.005, -5.913], [-1.261, 2.182, -5.91], [-5.036, 0.003, -4.366], [-2.52, -0.001, -4.366], [-1.262, 2.178, -4.368], [-6.295, 2.18, -4.369], [-3.779, 2.185, -4.372], [-5.037, -1.453, -3.856], [-2.518, 2.906, -3.855], [-3.776, 0.734, -3.856], [-0.004, 2.908, -3.856], [-1.26, 0.726, -3.855], [-5.036, -1.454, -2.313], [-2.518, 2.907, -2.313], [-3.777, 0.727, -2.313], [0.0, 2.907, -2.313], [-1.259, 0.727, -2.313], [-3.777, -0.727, -1.799], [-1.259, 3.634, -1.799], [-2.518, 1.454, -1.799], [-5.036, 1.454, -1.799], [0.0, 1.454, -1.799], [-3.777, -0.727, -0.257], [-1.259, 3.634, -0.257], [-2.518, 1.454, -0.257], [-5.036, 1.454, -0.257], [0.0, 1.454, -0.257], [-2.518, 0.0, 0.257], [0.0, 4.361, 0.257], [-1.259, 2.18, 0.257], [-3.777, 2.18, 0.257], [-5.036, 0.0, 0.257], [-2.518, 0.0, 1.799], [0.0, 4.361, 1.799], [-1.259, 2.18, 1.799], [-3.777, 2.18, 1.799], [-5.036, 0.0, 1.799], [-1.259, 0.727, 2.313], [-5.036, -1.454, 2.313], [0.0, 2.907, 2.313], [-2.518, 2.907, 2.313], [-3.777, 0.727, 2.313], [-1.264, 0.726, 3.862], [-5.034, -1.455, 3.858], [0.001, 2.903, 3.858], [-2.522, 2.905, 3.855], [-3.779, 0.726, 3.858], [-5.037, 1.454, 4.37], [-3.776, -0.726, 4.366], [-2.523, 1.456, 4.372], [-1.261, 3.628, 4.364], [-6.294, -0.729, 4.369], [-5.024, 1.459, 5.922], [-3.773, -0.723, 5.918], [-2.509, 1.465, 5.923], [-1.249, 3.637, 5.919], [-6.283, -0.724, 5.92], [-3.767, 2.186, 6.418], [-2.512, 0.009, 6.412], [0.009, 0.006, 6.415], [-1.246, 2.182, 6.409], [-5.028, 0.006, 6.413], [0.017, 0.006, 8.003], [-5.036, 0.001, 7.998], [-2.508, 0.008, 8.012], [-3.775, 2.184, 8.018], [-1.239, 2.185, 8.009], [-2.507, 2.921, 8.424], [-5.028, -1.459, 8.456], [0.014, 2.904, 8.454], [-3.768, 0.733, 8.464], [-1.251, 0.736, 8.465], [-2.508, 1.698, 10.238], [-4.635, -0.28, 10.292], [-0.374, 4.084, 10.292], [-2.504, -0.381, 12.083], [-0.417, 1.858, 12.094], [-4.596, 1.859, 12.095], [-0.409, 4.032, 13.775], [-4.603, -0.329, 13.773], [-2.506, 1.827, 13.779], [-0.408, 1.85, 15.5], [-4.605, 1.85, 15.499], [-2.506, -0.34, 15.5], [-0.409, 4.03, 17.242], [-4.605, -0.331, 17.242], [-2.507, 1.85, 17.242], [-0.409, 1.85, 18.986], [-4.606, 1.847, 18.985], [-2.507, -0.323, 18.984], [-0.41, 4.028, 20.715], [-4.604, -0.338, 20.713], [-2.508, 1.869, 20.71]]}}, {"contact_face": "(100)", "contact_strains_percent": [1.6, -2.3], "area_angstrom2": 49.4, "formula": "C162Mg25Pd20", "electron_barrier_eV": 3.88, "hole_barrier_eV": 1.42, "interface_energy_J_per_m2": 3.56, "k_mesh": [6, 2, 1], "largest_force_eV_per_angstrom": 0.174, "relaxation_settled": true, "thickest_mixed_layer_angstrom": 0.0, "contact_atoms": 45, "contact_atoms_over_3.6_angstrom_from_the_semiconductors": 35, "structure_from_the_learned_potential": {"lattice_angstrom": [[0.0, 4.361, 0.0], [-11.33, -2.18, 0.0], [0.659, 2.203, 33.764]], "species": ["Mg", "Mg", "Mg", "Mg", "Mg", "Pd", "Pd", "Pd", "Pd", "Pd", "Mg", "Mg", "Mg", "Mg", "Mg", "C", "C", "C", "C", "C", "C", "C", "C", "C", "C", "C", "C", "C", "C", "C", "C", "C", "C", "C", "C", "C", "C", "C", "C", "C", "C", "C", "C", "C", "C", "C", "C", "C", "C", "C", "C", "C", "C", "C", "C", "C", "C", "C", "C", "C", "C", "C", "C", "C", "C", "C", "C", "C", "C", "C", "C", "C", "C", "C", "C", "C", "C", "C", "C", "C", "C", "C", "C", "C", "C", "C", "C", "C", "C", "C", "C", "C", "C", "C", "C", "C", "C", "C", "C", "C", "C", "C", "C", "C", "C", "C", "C", "C", "C", "C", "C", "C", "C", "C", "C", "C", "C", "C", "C", "C", "C", "C", "C", "C", "C", "C", "C", "C", "C", "C", "C", "C", "C", "C", "C", "C", "C", "C", "C", "C", "C", "C", "C", "C", "C", "C", "C", "C", "C", "C", "C", "C", "C", "C", "C", "C", "C", "C", "C", "C", "C", "C", "C", "C", "C", "C", "C", "C", "C", "C", "C", "C", "C", "C", "C", "C", "C", "Mg", "Mg", "Mg", "Mg", "Mg", "Pd", "Pd", "Pd", "Pd", "Pd", "Mg", "Mg", "Mg", "Mg", "Mg", "Pd", "Pd", "Pd", "Pd", "Pd", "Mg", "Mg", "Mg", "Mg", "Mg", "Pd", "Pd", "Pd", "Pd", "Pd"], "cartesian_positions_angstrom": [[-0.676, 1.821, -13.686], [-2.953, -0.349, -13.678], [-9.732, 1.799, -13.669], [-5.22, 1.8, -13.658], [-7.472, -0.339, -13.65], [-0.682, 4.003, -12.152], [-2.94, 1.842, -12.137], [-9.746, -0.392, -12.13], [-5.206, -0.395, -12.113], [-7.481, 1.862, -12.083], [-0.692, 1.84, -10.37], [-2.876, -0.272, -10.348], [-9.825, 1.713, -10.339], [-5.157, 1.696, -10.324], [-7.5, -0.222, -10.313], [-3.792, 0.736, -8.486], [-8.817, 0.736, -8.49], [-1.274, 0.725, -8.492], [-11.325, 0.738, -8.49], [-6.294, 0.74, -8.482], [-2.516, 2.906, -8.476], [-10.078, -1.449, -8.463], [-7.557, 2.911, -8.442], [-5.035, 2.914, -8.451], [-2.526, 1.46, -8.046], [-1.259, 3.638, -8.047], [-7.558, 1.461, -8.043], [-6.29, -0.719, -8.04], [-8.82, -0.717, -8.034], [-3.776, -0.723, -8.032], [-0.006, 1.457, -8.044], [-10.075, 1.454, -8.013], [-5.036, 1.457, -8.002], [-2.521, 1.458, -6.42], [-1.262, 3.64, -6.422], [-3.773, -0.72, -6.408], [-0.001, 1.46, -6.431], [-7.56, 1.454, -6.417], [-8.817, -0.725, -6.404], [-6.302, -0.721, -6.415], [-10.072, 1.457, -6.411], [-5.039, 1.458, -6.4], [-0.005, 4.368, -5.923], [-1.257, 2.186, -5.924], [-10.076, 0.002, -5.916], [-8.815, 2.182, -5.918], [-6.304, 2.186, -5.922], [-5.041, 0.0, -5.915], [-7.558, 0.004, -5.92], [-3.776, 2.186, -5.914], [-2.517, 0.007, -5.919], [-0.002, 0.004, -4.37], [-6.297, 2.183, -4.364], [-1.254, 2.182, -4.37], [-5.04, -0.0, -4.36], [-10.072, 0.005, -4.366], [-7.556, 0.005, -4.368], [-8.816, 2.184, -4.369], [-3.778, 2.18, -4.362], [-2.515, 0.004, -4.367], [-5.036, 2.909, -3.852], [-2.514, 2.908, -3.855], [-3.779, 0.724, -3.854], [0.001, 2.914, -3.855], [-1.257, 0.731, -3.856], [-8.815, 0.73, -3.854], [-10.074, -1.448, -3.854], [-6.297, 0.727, -3.854], [-7.56, -1.449, -3.854], [-5.036, 2.907, -2.313], [-2.518, 2.907, -2.313], [-3.777, 0.727, -2.313], [0.0, 2.907, -2.313], [-1.259, 0.727, -2.313], [-8.812, 0.727, -2.313], [-10.071, -1.454, -2.313], [-6.294, 0.727, -2.313], [-7.553, -1.454, -2.313], [-3.777, -0.727, -1.799], [-1.259, 3.634, -1.799], [-2.518, 1.454, -1.799], [-10.071, 1.454, -1.799], [0.0, 1.454, -1.799], [-7.553, 1.454, -1.799], [-8.812, -0.727, -1.799], [-5.036, 1.454, -1.799], [-6.294, -0.727, -1.799], [-3.777, -0.727, -0.257], [-1.259, 3.634, -0.257], [-2.518, 1.454, -0.257], [-10.071, 1.454, -0.257], [0.0, 1.454, -0.257], [-7.553, 1.454, -0.257], [-8.812, -0.727, -0.257], [-5.036, 1.454, -0.257], [-6.294, -0.727, -0.257], [-2.518, 0.0, 0.257], [0.0, 4.361, 0.257], [-1.259, 2.18, 0.257], [-8.812, 2.18, 0.257], [-10.071, 0.0, 0.257], [-6.294, 2.18, 0.257], [-7.553, 0.0, 0.257], [-3.777, 2.18, 0.257], [-5.036, 0.0, 0.257], [-2.518, 0.0, 1.799], [0.0, 4.361, 1.799], [-1.259, 2.18, 1.799], [-8.812, 2.18, 1.799], [-10.071, 0.0, 1.799], [-6.294, 2.18, 1.799], [-7.553, 0.0, 1.799], [-3.777, 2.18, 1.799], [-5.036, 0.0, 1.799], [-1.259, 0.727, 2.313], [-10.071, -1.454, 2.313], [0.0, 2.907, 2.313], [-7.553, -1.454, 2.313], [-8.812, 0.727, 2.313], [-5.036, 2.907, 2.313], [-6.294, 0.727, 2.313], [-2.518, 2.907, 2.313], [-3.777, 0.727, 2.313], [-1.261, 0.726, 3.854], [-10.071, -1.453, 3.852], [-0.003, 2.907, 3.852], [-7.554, -1.454, 3.854], [-8.813, 0.724, 3.853], [-5.038, 2.908, 3.854], [-6.296, 0.723, 3.854], [-2.522, 2.903, 3.856], [-3.777, 0.724, 3.854], [-5.037, 1.452, 4.366], [-1.263, 3.634, 4.364], [-10.072, 1.453, 4.367], [-11.331, -0.727, 4.362], [-6.298, -0.729, 4.367], [-8.811, -0.728, 4.367], [-3.778, -0.728, 4.372], [-7.554, 1.453, 4.368], [-2.52, 1.45, 4.37], [-11.332, -0.721, 5.913], [-5.031, 1.454, 5.917], [-10.066, 1.454, 5.917], [-1.262, 3.632, 5.913], [-6.294, -0.724, 5.921], [-8.814, -0.726, 5.918], [-7.557, 1.456, 5.923], [-2.515, 1.452, 5.921], [-3.771, -0.727, 5.921], [-0.001, 0.0, 6.398], [-1.261, 2.182, 6.41], [-6.293, 2.178, 6.418], [-10.07, 0.002, 6.409], [-5.027, 0.002, 6.416], [-8.814, 2.183, 6.42], [-3.775, 2.181, 6.415], [-2.514, -0.0, 6.418], [-7.557, 0.001, 6.415], [-11.336, -2.172, 7.997], [-5.031, 0.007, 8.016], [-6.292, 2.19, 8.021], [-10.073, 0.006, 8.026], [-1.259, 2.186, 8.024], [-8.816, 2.186, 8.038], [-2.516, -0.001, 8.037], [-3.777, 2.184, 8.039], [-7.549, 0.008, 8.034], [-11.332, 0.728, 8.438], [-2.513, 2.916, 8.453], [-8.81, 0.737, 8.448], [-5.037, 2.909, 8.473], [-6.285, 0.726, 8.469], [-1.257, 0.73, 8.475], [-10.081, -1.452, 8.475], [-7.558, -1.443, 8.48], [-3.765, 0.73, 8.486], [-0.012, 4.14, 10.316], [-2.341, 1.714, 10.326], [-9.012, -0.462, 10.326], [-4.627, -0.267, 10.354], [-6.747, 1.897, 10.357], [-2.291, -0.376, 12.116], [-0.015, 1.87, 12.117], [-9.07, 1.806, 12.121], [-4.548, 1.86, 12.154], [-6.815, -0.324, 12.155], [-0.018, 4.037, 13.66], [-2.274, 1.822, 13.668], [-9.089, -0.36, 13.671], [-4.543, -0.328, 13.687], [-6.818, 1.852, 13.689], [-2.28, -0.348, 15.304], [-0.018, 1.848, 15.301], [-6.819, -0.332, 15.312], [-4.546, 1.845, 15.312], [-9.084, 1.828, 15.306], [-2.284, 1.839, 16.882], [-0.018, 4.024, 16.879], [-6.816, 1.848, 16.89], [-4.551, -0.341, 16.889], [-9.082, -0.35, 16.884], [-2.288, -0.335, 18.461], [-0.018, 1.843, 18.457], [-6.815, -0.328, 18.471], [-4.554, 1.833, 18.468], [-9.077, 1.828, 18.464]]}, "structure_relaxed_in_r2scan": {"lattice_angstrom": [[0.0, 4.361, 0.0], [-11.33, -2.18, 0.0], [0.652, 2.166, 33.309]], "species": ["Mg", "Mg", "Mg", "Mg", "Mg", "Pd", "Pd", "Pd", "Pd", "Pd", "Mg", "Mg", "Mg", "Mg", "Mg", "C", "C", "C", "C", "C", "C", "C", "C", "C", "C", "C", "C", "C", "C", "C", "C", "C", "C", "C", "C", "C", "C", "C", "C", "C", "C", "C", "C", "C", "C", "C", "C", "C", "C", "C", "C", "C", "C", "C", "C", "C", "C", "C", "C", "C", "C", "C", "C", "C", "C", "C", "C", "C", "C", "C", "C", "C", "C", "C", "C", "C", "C", "C", "C", "C", "C", "C", "C", "C", "C", "C", "C", "C", "C", "C", "C", "C", "C", "C", "C", "C", "C", "C", "C", "C", "C", "C", "C", "C", "C", "C", "C", "C", "C", "C", "C", "C", "C", "C", "C", "C", "C", "C", "C", "C", "C", "C", "C", "C", "C", "C", "C", "C", "C", "C", "C", "C", "C", "C", "C", "C", "C", "C", "C", "C", "C", "C", "C", "C", "C", "C", "C", "C", "C", "C", "C", "C", "C", "C", "C", "C", "C", "C", "C", "C", "C", "C", "C", "C", "C", "C", "C", "C", "C", "C", "C", "C", "C", "C", "C", "C", "C", "Mg", "Mg", "Mg", "Mg", "Mg", "Pd", "Pd", "Pd", "Pd", "Pd", "Mg", "Mg", "Mg", "Mg", "Mg", "Pd", "Pd", "Pd", "Pd", "Pd", "Mg", "Mg", "Mg", "Mg", "Mg", "Pd", "Pd", "Pd", "Pd", "Pd"], "cartesian_positions_angstrom": [[-0.664, 1.832, -13.523], [-2.94, -0.335, -13.515], [-9.725, 1.797, -13.512], [-5.204, 1.8, -13.5], [-7.462, -0.316, -13.495], [-0.671, 4.015, -12.0], [-2.924, 1.867, -11.987], [-9.736, -0.409, -11.982], [-5.192, -0.414, -11.965], [-7.47, 1.903, -11.958], [-0.665, 1.832, -10.301], [-2.884, -0.276, -10.277], [-9.791, 1.719, -10.285], [-5.162, 1.696, -10.272], [-7.49, -0.205, -10.238], [-3.781, 0.733, -8.466], [-8.806, 0.728, -8.471], [-1.268, 0.716, -8.461], [-11.323, 0.734, -8.459], [-6.295, 0.734, -8.471], [-2.51, 2.894, -8.44], [-10.075, -1.444, -8.433], [-7.555, 2.898, -8.421], [-5.035, 2.92, -8.422], [-2.52, 1.452, -8.026], [-1.255, 3.631, -8.029], [-7.553, 1.457, -8.02], [-6.291, -0.724, -8.026], [-8.818, -0.726, -8.028], [-3.779, -0.73, -8.022], [0.001, 1.451, -8.017], [-10.072, 1.453, -8.001], [-5.033, 1.455, -7.997], [-2.519, 1.453, -6.419], [-1.261, 3.632, -6.418], [-3.777, -0.727, -6.412], [-0.002, 1.45, -6.417], [-7.553, 1.455, -6.418], [-8.814, -0.723, -6.413], [-6.294, -0.727, -6.412], [-10.069, 1.454, -6.413], [-5.036, 1.454, -6.412], [-0.002, 4.357, -5.923], [-1.259, 2.178, -5.924], [-10.076, -0.0, -5.92], [-8.812, 2.183, -5.922], [-6.295, 2.18, -5.917], [-5.036, -0.0, -5.92], [-7.553, 0.001, -5.921], [-3.776, 2.179, -5.92], [-2.518, -0.0, -5.922], [0.001, -0.002, -4.369], [-6.293, 2.181, -4.364], [-1.258, 2.18, -4.369], [-5.034, 0.0, -4.367], [-10.07, 0.001, -4.366], [-7.554, 0.001, -4.365], [-8.814, 2.183, -4.367], [-3.776, 2.181, -4.366], [-2.516, 0.0, -4.365], [-5.034, 2.909, -3.856], [-2.516, 2.907, -3.858], [-3.776, 0.727, -3.857], [-0.0, 2.906, -3.858], [-1.256, 0.726, -3.858], [-8.812, 0.73, -3.857], [-10.073, -1.452, -3.857], [-6.294, 0.727, -3.857], [-7.553, -1.454, -3.858], [-5.036, 2.907, -2.313], [-2.518, 2.907, -2.313], [-3.777, 0.727, -2.313], [0.0, 2.907, -2.313], [-1.259, 0.727, -2.313], [-8.812, 0.727, -2.313], [-10.071, -1.454, -2.313], [-6.294, 0.727, -2.313], [-7.553, -1.454, -2.313], [-3.777, -0.727, -1.799], [-1.259, 3.634, -1.799], [-2.518, 1.454, -1.799], [-10.071, 1.454, -1.799], [0.0, 1.454, -1.799], [-7.553, 1.454, -1.799], [-8.812, -0.727, -1.799], [-5.036, 1.454, -1.799], [-6.294, -0.727, -1.799], [-3.777, -0.727, -0.257], [-1.259, 3.634, -0.257], [-2.518, 1.454, -0.257], [-10.071, 1.454, -0.257], [0.0, 1.454, -0.257], [-7.553, 1.454, -0.257], [-8.812, -0.727, -0.257], [-5.036, 1.454, -0.257], [-6.294, -0.727, -0.257], [-2.518, 0.0, 0.257], [0.0, 4.361, 0.257], [-1.259, 2.18, 0.257], [-8.812, 2.18, 0.257], [-10.071, 0.0, 0.257], [-6.294, 2.18, 0.257], [-7.553, 0.0, 0.257], [-3.777, 2.18, 0.257], [-5.036, 0.0, 0.257], [-2.518, 0.0, 1.799], [0.0, 4.361, 1.799], [-1.259, 2.18, 1.799], [-8.812, 2.18, 1.799], [-10.071, 0.0, 1.799], [-6.294, 2.18, 1.799], [-7.553, 0.0, 1.799], [-3.777, 2.18, 1.799], [-5.036, 0.0, 1.799], [-1.259, 0.727, 2.313], [-10.071, -1.454, 2.313], [0.0, 2.907, 2.313], [-7.553, -1.454, 2.313], [-8.812, 0.727, 2.313], [-5.036, 2.907, 2.313], [-6.294, 0.727, 2.313], [-2.518, 2.907, 2.313], [-3.777, 0.727, 2.313], [-1.259, 0.728, 3.857], [-10.069, -1.454, 3.858], [-0.001, 2.907, 3.856], [-7.553, -1.457, 3.858], [-8.812, 0.728, 3.857], [-5.035, 2.908, 3.858], [-6.292, 0.724, 3.857], [-2.518, 2.904, 3.858], [-3.78, 0.725, 3.858], [-5.037, 1.455, 4.367], [-1.26, 3.634, 4.365], [-10.072, 1.452, 4.366], [-11.329, -0.726, 4.364], [-6.295, -0.729, 4.369], [-8.81, -0.727, 4.366], [-3.776, -0.729, 4.369], [-7.551, 1.45, 4.37], [-2.521, 1.451, 4.367], [-11.328, -0.724, 5.918], [-5.033, 1.455, 5.922], [-10.069, 1.457, 5.92], [-1.256, 3.635, 5.918], [-6.29, -0.727, 5.923], [-8.811, -0.728, 5.923], [-7.552, 1.454, 5.924], [-2.516, 1.454, 5.923], [-3.773, -0.726, 5.924], [0.001, 0.004, 6.413], [-1.258, 2.182, 6.413], [-6.293, 2.18, 6.415], [-10.069, 0.002, 6.412], [-5.031, 0.001, 6.416], [-8.811, 2.181, 6.422], [-3.775, 2.18, 6.418], [-2.513, 0.0, 6.421], [-7.551, -0.001, 6.415], [-11.331, -2.18, 7.996], [-5.035, -0.001, 8.009], [-6.293, 2.182, 8.01], [-10.075, 0.002, 8.023], [-1.255, 2.179, 8.026], [-8.815, 2.183, 8.026], [-2.516, -0.003, 8.024], [-3.78, 2.178, 8.033], [-7.549, 0.003, 8.03], [-11.331, 0.716, 8.421], [-2.522, 2.916, 8.427], [-8.809, 0.74, 8.429], [-5.04, 2.896, 8.446], [-6.287, 0.718, 8.448], [-1.259, 0.72, 8.472], [-10.076, -1.458, 8.47], [-7.562, -1.446, 8.468], [-3.768, 0.728, 8.471], [-0.01, 4.128, 10.268], [-2.334, 1.679, 10.251], [-9.025, -0.495, 10.253], [-4.598, -0.308, 10.3], [-6.777, 1.862, 10.3], [-2.292, -0.434, 11.97], [-0.017, 1.875, 11.961], [-9.07, 1.745, 11.972], [-4.55, 1.839, 11.996], [-6.814, -0.343, 11.999], [-0.016, 4.021, 13.498], [-2.275, 1.782, 13.505], [-9.088, -0.404, 13.506], [-4.546, -0.356, 13.522], [-6.817, 1.828, 13.524], [-2.28, -0.381, 15.1], [-0.017, 1.826, 15.096], [-6.817, -0.356, 15.108], [-4.545, 1.818, 15.107], [-9.082, 1.791, 15.101], [-2.282, 1.81, 16.654], [-0.015, 4.001, 16.65], [-6.814, 1.826, 16.661], [-4.549, -0.37, 16.66], [-9.08, -0.385, 16.655], [-2.284, -0.36, 18.208], [-0.016, 1.818, 18.204], [-6.813, -0.347, 18.217], [-4.549, 1.802, 18.215], [-9.076, 1.794, 18.21]]}}, {"contact_face": "(110)", "contact_strains_percent": [6.4, -2.3], "area_angstrom2": 43.9, "formula": "C160Mg21Pd21", "electron_barrier_eV": 4.15, "hole_barrier_eV": 1.14, "interface_energy_J_per_m2": 3.74, "k_mesh": [6, 4, 1], "largest_force_eV_per_angstrom": 0.155, "relaxation_settled": true, "thickest_mixed_layer_angstrom": 0.0, "contact_atoms": 42, "contact_atoms_over_3.6_angstrom_from_the_semiconductors": 30, "structure_from_the_learned_potential": {"lattice_angstrom": [[0.0, 4.361, 0.0], [-10.071, 0.0, 0.0], [-2.137, -1.24, 35.849]], "species": ["Mg", "Mg", "Mg", "Pd", "Pd", "Pd", "Pd", "Pd", "Mg", "Mg", "Mg", "Pd", "C", "C", "C", "C", "C", "C", "C", "C", "C", "C", "C", "C", "C", "C", "C", "C", "C", "C", "C", "C", "C", "C", "C", "C", "C", "C", "C", "C", "C", "C", "C", "C", "C", "C", "C", "C", "C", "C", "C", "C", "C", "C", "C", "C", "C", "C", "C", "C", "C", "C", "C", "C", "C", "C", "C", "C", "C", "C", "C", "C", "C", "C", "C", "C", "C", "C", "C", "C", "C", "C", "C", "C", "C", "C", "C", "C", "C", "C", "C", "C", "C", "C", "C", "C", "C", "C", "C", "C", "C", "C", "C", "C", "C", "C", "C", "C", "C", "C", "C", "C", "C", "C", "C", "C", "C", "C", "C", "C", "C", "C", "C", "C", "C", "C", "C", "C", "C", "C", "C", "C", "C", "C", "C", "C", "C", "C", "C", "C", "C", "C", "C", "C", "C", "C", "C", "C", "C", "C", "C", "C", "C", "C", "C", "C", "C", "C", "C", "C", "C", "C", "C", "C", "C", "C", "C", "C", "C", "C", "C", "C", "Mg", "Pd", "Mg", "Mg", "Pd", "Pd", "Pd", "Pd", "Pd", "Mg", "Mg", "Mg", "Mg", "Mg", "Mg", "Pd", "Pd", "Pd", "Mg", "Mg", "Mg", "Pd", "Pd", "Pd", "Mg", "Mg", "Mg", "Pd", "Pd", "Pd"], "cartesian_positions_angstrom": [[-5.028, 3.173, -14.63], [-1.651, 3.161, -14.617], [-8.405, 3.16, -14.617], [-6.714, 0.983, -14.615], [-3.34, 0.984, -14.615], [-10.064, 0.977, -14.601], [-6.719, 3.192, -12.534], [-3.336, 3.193, -12.535], [-8.394, 0.971, -12.442], [-5.028, 1.067, -12.437], [-1.662, 0.971, -12.441], [-10.064, 3.113, -12.422], [-2.543, 4.343, -10.54], [-7.525, 4.339, -10.536], [-3.763, 2.202, -10.528], [-6.302, 2.203, -10.528], [0.004, 4.323, -10.51], [-8.827, 2.19, -10.498], [-1.233, 2.188, -10.498], [-5.031, 0.006, -10.477], [-1.258, 0.713, -10.091], [-8.805, 0.714, -10.088], [-3.778, 0.73, -10.072], [-6.286, 0.728, -10.078], [-5.032, 2.922, -10.06], [-7.554, 2.908, -10.035], [-2.507, 2.908, -10.043], [0.005, 2.892, -9.985], [-5.028, 2.91, -8.47], [-1.259, 0.728, -8.469], [-3.782, 0.74, -8.464], [-6.296, 0.732, -8.468], [-7.558, 2.912, -8.457], [-8.804, 0.722, -8.466], [-2.512, 2.906, -8.464], [-0.003, 2.907, -8.441], [-6.29, 3.634, -7.969], [-5.038, 1.463, -7.964], [-7.55, 1.457, -7.964], [-3.77, 3.642, -7.969], [-8.816, 3.635, -7.954], [-2.52, 1.452, -7.97], [-1.259, 3.64, -7.956], [0.005, 1.448, -7.967], [-5.038, 1.45, -6.416], [-6.296, 3.638, -6.42], [-3.781, 3.638, -6.42], [-7.544, 1.452, -6.414], [-8.81, 3.639, -6.408], [-1.264, 3.637, -6.411], [-2.523, 1.459, -6.418], [0.006, 1.45, -6.416], [-6.288, 2.186, -5.908], [-3.784, 2.184, -5.909], [-5.039, -0.0, -5.902], [-7.551, 0.002, -5.898], [-1.258, 2.178, -5.908], [-2.522, 0.005, -5.909], [-8.802, 2.179, -5.907], [-0.003, 0.0, -5.901], [-6.294, 2.182, -4.368], [-7.55, 0.001, -4.358], [-5.038, 0.003, -4.36], [-2.521, 0.002, -4.367], [-1.258, 2.181, -4.363], [-3.779, 2.182, -4.367], [-8.812, 2.18, -4.365], [-10.069, 0.002, -4.362], [-3.778, 0.728, -3.854], [-5.037, 2.909, -3.854], [-1.26, 0.726, -3.854], [-2.521, 2.909, -3.854], [-8.809, 0.727, -3.852], [0.002, 2.909, -3.852], [-6.295, 0.732, -3.853], [-7.552, 2.907, -3.854], [-3.777, 0.727, -2.313], [-5.036, 2.907, -2.313], [-1.259, 0.727, -2.313], [-2.518, 2.907, -2.313], [-8.812, 0.727, -2.313], [0.0, 2.907, -2.313], [-6.294, 0.727, -2.313], [-7.553, 2.907, -2.313], [-2.518, 1.454, -1.799], [-3.777, 3.634, -1.799], [0.0, 1.454, -1.799], [-1.259, 3.634, -1.799], [-7.553, 1.454, -1.799], [-8.812, 3.634, -1.799], [-5.036, 1.454, -1.799], [-6.294, 3.634, -1.799], [-2.518, 1.454, -0.257], [-3.777, 3.634, -0.257], [0.0, 1.454, -0.257], [-1.259, 3.634, -0.257], [-7.553, 1.454, -0.257], [-8.812, 3.634, -0.257], [-5.036, 1.454, -0.257], [-6.294, 3.634, -0.257], [-1.259, 2.18, 0.257], [-2.518, 4.361, 0.257], [-8.812, 2.18, 0.257], [0.0, 4.361, 0.257], [-6.294, 2.18, 0.257], [-7.553, 4.361, 0.257], [-3.777, 2.18, 0.257], [-5.036, 4.361, 0.257], [-1.259, 2.18, 1.799], [-2.518, 4.361, 1.799], [-8.812, 2.18, 1.799], [0.0, 4.361, 1.799], [-6.294, 2.18, 1.799], [-7.553, 4.361, 1.799], [-3.777, 2.18, 1.799], [-5.036, 4.361, 1.799], [0.0, 2.907, 2.313], [-1.259, 0.727, 2.313], [-7.553, 2.907, 2.313], [-8.812, 0.727, 2.313], [-5.036, 2.907, 2.313], [-6.294, 0.727, 2.313], [-2.518, 2.907, 2.313], [-3.777, 0.727, 2.313], [0.009, 2.904, 3.854], [-1.255, 0.718, 3.855], [-7.556, 2.911, 3.853], [-8.809, 0.732, 3.85], [-5.036, 2.907, 3.859], [-6.295, 0.728, 3.852], [-2.513, 2.906, 3.86], [-3.776, 0.729, 3.856], [-10.07, 1.45, 4.369], [-7.55, 1.457, 4.361], [-3.774, 3.634, 4.367], [-8.812, 3.644, 4.363], [-5.038, 1.45, 4.368], [-6.297, 3.638, 4.364], [-1.248, 3.626, 4.371], [-2.512, 1.449, 4.371], [0.006, 1.449, 5.911], [-7.551, 1.458, 5.9], [-8.81, 3.644, 5.911], [-3.777, 3.634, 5.918], [-5.039, 1.449, 5.916], [-6.299, 3.638, 5.913], [-1.261, 3.631, 5.921], [-2.523, 1.46, 5.921], [-8.808, 2.185, 6.394], [-6.299, 2.185, 6.41], [-7.551, 0.013, 6.42], [-1.249, 2.176, 6.413], [-3.787, 2.182, 6.425], [-5.041, 4.352, 6.423], [-0.003, 0.002, 6.425], [-2.516, 4.36, 6.421], [-8.812, 2.203, 7.945], [-6.306, 2.186, 7.99], [-1.254, 2.185, 7.992], [-3.779, 2.162, 8.019], [-2.52, -0.004, 8.03], [-5.035, 4.357, 8.034], [-7.556, 0.016, 8.043], [-0.0, 0.015, 8.046], [-7.574, 2.903, 8.452], [-3.776, 0.716, 8.434], [-10.053, 2.9, 8.454], [-8.813, 0.772, 8.47], [-2.509, 2.882, 8.48], [-5.051, 2.883, 8.48], [-6.273, 0.751, 8.49], [-1.284, 0.75, 8.488], [-7.178, 4.13, 10.402], [-8.836, 1.976, 10.388], [-3.812, 4.043, 10.403], [-0.437, 4.12, 10.405], [-5.514, 1.911, 10.487], [-2.11, 1.908, 10.488], [-8.842, 4.11, 12.564], [-5.497, 4.107, 12.575], [-2.122, 4.11, 12.573], [-0.43, 1.93, 12.578], [-3.81, 1.922, 12.582], [-7.184, 1.929, 12.584], [-0.448, 4.107, 14.743], [-3.81, 4.106, 14.739], [-7.168, 4.106, 14.749], [-8.843, 1.923, 14.754], [-2.125, 1.927, 14.742], [-5.493, 1.926, 14.746], [-0.452, 1.926, 16.905], [-3.809, 1.926, 16.898], [-7.164, 1.925, 16.913], [-8.845, 4.103, 16.912], [-2.13, 4.109, 16.899], [-5.485, 4.106, 16.906], [-0.457, 4.104, 19.067], [-3.805, 4.105, 19.065], [-7.164, 4.106, 19.07], [-8.85, 1.923, 19.067], [-2.132, 1.926, 19.056], [-5.479, 1.924, 19.065]]}, "structure_relaxed_in_r2scan": {"lattice_angstrom": [[0.0, 4.361, 0.0], [-10.071, 0.0, 0.0], [-2.141, -1.218, 35.786]], "species": ["Mg", "Mg", "Mg", "Pd", "Pd", "Pd", "Pd", "Pd", "Mg", "Mg", "Mg", "Pd", "C", "C", "C", "C", "C", "C", "C", "C", "C", "C", "C", "C", "C", "C", "C", "C", "C", "C", "C", "C", "C", "C", "C", "C", "C", "C", "C", "C", "C", "C", "C", "C", "C", "C", "C", "C", "C", "C", "C", "C", "C", "C", "C", "C", "C", "C", "C", "C", "C", "C", "C", "C", "C", "C", "C", "C", "C", "C", "C", "C", "C", "C", "C", "C", "C", "C", "C", "C", "C", "C", "C", "C", "C", "C", "C", "C", "C", "C", "C", "C", "C", "C", "C", "C", "C", "C", "C", "C", "C", "C", "C", "C", "C", "C", "C", "C", "C", "C", "C", "C", "C", "C", "C", "C", "C", "C", "C", "C", "C", "C", "C", "C", "C", "C", "C", "C", "C", "C", "C", "C", "C", "C", "C", "C", "C", "C", "C", "C", "C", "C", "C", "C", "C", "C", "C", "C", "C", "C", "C", "C", "C", "C", "C", "C", "C", "C", "C", "C", "C", "C", "C", "C", "C", "C", "C", "C", "C", "C", "C", "C", "Mg", "Pd", "Mg", "Mg", "Pd", "Pd", "Pd", "Pd", "Pd", "Mg", "Mg", "Mg", "Mg", "Mg", "Mg", "Pd", "Pd", "Pd", "Mg", "Mg", "Mg", "Pd", "Pd", "Pd", "Mg", "Mg", "Mg", "Pd", "Pd", "Pd"], "cartesian_positions_angstrom": [[-5.028, 3.156, -14.587], [-1.649, 3.142, -14.587], [-8.408, 3.142, -14.588], [-6.721, 0.964, -14.607], [-3.336, 0.963, -14.604], [-10.065, 0.966, -14.597], [-6.72, 3.166, -12.559], [-3.336, 3.163, -12.558], [-8.401, 0.958, -12.403], [-5.028, 1.061, -12.398], [-1.656, 0.955, -12.401], [-10.064, 3.126, -12.478], [-2.544, 4.341, -10.524], [-7.527, 4.341, -10.524], [-3.767, 2.198, -10.533], [-6.303, 2.198, -10.533], [0.001, 4.325, -10.529], [-8.826, 2.19, -10.494], [-1.243, 2.19, -10.493], [-5.035, -0.002, -10.492], [-1.257, 0.714, -10.091], [-8.812, 0.714, -10.092], [-3.778, 0.728, -10.078], [-6.293, 0.727, -10.082], [-5.035, 2.914, -10.064], [-7.559, 2.904, -10.041], [-2.51, 2.903, -10.04], [0.001, 2.895, -9.997], [-5.036, 2.908, -8.479], [-1.26, 0.722, -8.478], [-3.779, 0.733, -8.476], [-6.294, 0.732, -8.478], [-7.557, 2.907, -8.466], [-8.808, 0.722, -8.478], [-2.514, 2.906, -8.466], [-0.0, 2.904, -8.448], [-6.293, 3.636, -7.976], [-5.037, 1.458, -7.978], [-7.553, 1.454, -7.976], [-3.778, 3.636, -7.976], [-8.811, 3.631, -7.961], [-2.518, 1.452, -7.977], [-1.26, 3.631, -7.962], [0.002, 1.448, -7.973], [-5.034, 1.455, -6.426], [-6.293, 3.637, -6.425], [-3.779, 3.635, -6.425], [-7.551, 1.45, -6.422], [-8.812, 3.635, -6.415], [-1.263, 3.635, -6.416], [-2.516, 1.452, -6.424], [0.002, 1.451, -6.42], [-6.292, 2.182, -5.917], [-3.776, 2.181, -5.915], [-5.035, 0.003, -5.916], [-7.552, -0.001, -5.908], [-1.258, 2.178, -5.909], [-2.522, 0.001, -5.909], [-8.808, 2.178, -5.909], [-0.002, 0.0, -5.906], [-6.296, 2.18, -4.371], [-7.552, -0.001, -4.366], [-5.036, 0.002, -4.372], [-2.52, 0.0, -4.366], [-1.26, 2.179, -4.364], [-3.777, 2.182, -4.368], [-8.809, 2.181, -4.365], [-10.07, 0.001, -4.365], [-3.778, 0.728, -3.856], [-5.038, 2.91, -3.858], [-1.26, 0.725, -3.854], [-2.519, 2.908, -3.854], [-8.81, 0.727, -3.854], [0.0, 2.907, -3.856], [-6.294, 0.727, -3.856], [-7.552, 2.909, -3.853], [-3.777, 0.727, -2.313], [-5.036, 2.907, -2.313], [-1.259, 0.727, -2.313], [-2.518, 2.907, -2.313], [-8.812, 0.727, -2.313], [0.0, 2.907, -2.313], [-6.294, 0.727, -2.313], [-7.553, 2.907, -2.313], [-2.518, 1.454, -1.799], [-3.777, 3.634, -1.799], [0.0, 1.454, -1.799], [-1.259, 3.634, -1.799], [-7.553, 1.454, -1.799], [-8.812, 3.634, -1.799], [-5.036, 1.454, -1.799], [-6.294, 3.634, -1.799], [-2.518, 1.454, -0.257], [-3.777, 3.634, -0.257], [0.0, 1.454, -0.257], [-1.259, 3.634, -0.257], [-7.553, 1.454, -0.257], [-8.812, 3.634, -0.257], [-5.036, 1.454, -0.257], [-6.294, 3.634, -0.257], [-1.259, 2.18, 0.257], [-2.518, 4.361, 0.257], [-8.812, 2.18, 0.257], [0.0, 4.361, 0.257], [-6.294, 2.18, 0.257], [-7.553, 4.361, 0.257], [-3.777, 2.18, 0.257], [-5.036, 4.361, 0.257], [-1.259, 2.18, 1.799], [-2.518, 4.361, 1.799], [-8.812, 2.18, 1.799], [0.0, 4.361, 1.799], [-6.294, 2.18, 1.799], [-7.553, 4.361, 1.799], [-3.777, 2.18, 1.799], [-5.036, 4.361, 1.799], [0.0, 2.907, 2.313], [-1.259, 0.727, 2.313], [-7.553, 2.907, 2.313], [-8.812, 0.727, 2.313], [-5.036, 2.907, 2.313], [-6.294, 0.727, 2.313], [-2.518, 2.907, 2.313], [-3.777, 0.727, 2.313], [0.001, 2.909, 3.857], [-1.26, 0.729, 3.854], [-7.55, 2.908, 3.856], [-8.812, 0.726, 3.852], [-5.033, 2.906, 3.859], [-6.292, 0.726, 3.855], [-2.518, 2.907, 3.86], [-3.776, 0.722, 3.858], [-10.07, 1.452, 4.362], [-7.552, 1.452, 4.362], [-3.776, 3.631, 4.372], [-8.81, 3.637, 4.364], [-5.032, 1.451, 4.371], [-6.293, 3.635, 4.366], [-1.257, 3.638, 4.365], [-2.519, 1.452, 4.371], [-0.003, 1.459, 5.908], [-7.554, 1.456, 5.908], [-8.814, 3.64, 5.916], [-3.777, 3.631, 5.924], [-5.032, 1.452, 5.924], [-6.296, 3.632, 5.919], [-1.257, 3.636, 5.919], [-2.518, 1.45, 5.925], [-8.814, 2.185, 6.394], [-6.298, 2.18, 6.412], [-7.552, 0.003, 6.423], [-1.257, 2.185, 6.415], [-3.775, 2.183, 6.427], [-5.037, 4.353, 6.423], [-0.001, 0.008, 6.424], [-2.518, 4.352, 6.425], [-8.811, 2.194, 7.943], [-6.3, 2.182, 7.984], [-1.252, 2.182, 7.99], [-3.774, 2.174, 8.012], [-2.52, -0.002, 8.027], [-5.032, 4.36, 8.025], [-7.55, 0.013, 8.037], [-0.0, 0.011, 8.038], [-7.566, 2.898, 8.436], [-3.774, 0.731, 8.439], [-10.056, 2.896, 8.44], [-8.812, 0.762, 8.469], [-2.507, 2.889, 8.48], [-5.045, 2.889, 8.476], [-6.264, 0.747, 8.473], [-1.287, 0.745, 8.467], [-7.182, 4.135, 10.346], [-8.837, 1.96, 10.423], [-3.815, 4.028, 10.343], [-0.437, 4.125, 10.348], [-5.509, 1.925, 10.503], [-2.124, 1.92, 10.504], [-8.845, 4.12, 12.542], [-5.506, 4.124, 12.55], [-2.121, 4.123, 12.55], [-0.431, 1.944, 12.529], [-3.814, 1.931, 12.531], [-7.191, 1.945, 12.537], [-0.454, 4.118, 14.697], [-3.813, 4.114, 14.692], [-7.169, 4.118, 14.701], [-8.847, 1.938, 14.709], [-2.131, 1.934, 14.701], [-5.493, 1.935, 14.7], [-0.456, 1.934, 16.865], [-3.816, 1.933, 16.861], [-7.164, 1.935, 16.87], [-8.846, 4.117, 16.865], [-2.136, 4.112, 16.866], [-5.49, 4.115, 16.866], [-0.457, 4.112, 19.032], [-3.813, 4.111, 19.032], [-7.168, 4.116, 19.038], [-8.85, 1.934, 19.028], [-2.135, 1.931, 19.022], [-5.487, 1.934, 19.032]]}}, {"contact_face": "(110)", "contact_strains_percent": [-0.2, -2.3], "area_angstrom2": 54.9, "formula": "C200Mg24Pd24", "electron_barrier_eV": 4.11, "hole_barrier_eV": 1.18, "interface_energy_J_per_m2": 3.76, "k_mesh": [6, 2, 1], "largest_force_eV_per_angstrom": 0.273, "relaxation_settled": true, "thickest_mixed_layer_angstrom": 0.0, "contact_atoms": 48, "contact_atoms_over_3.6_angstrom_from_the_semiconductors": 32, "structure_from_the_learned_potential": {"lattice_angstrom": [[0.0, 4.361, 0.0], [-12.589, 0.0, 0.0], [1.869, 1.006, 34.113]], "species": ["Mg", "Mg", "Mg", "Mg", "Pd", "Pd", "Pd", "Pd", "Pd", "Pd", "Pd", "Mg", "Mg", "Mg", "Mg", "Pd", "C", "C", "C", "C", "C", "C", "C", "C", "C", "C", "C", "C", "C", "C", "C", "C", "C", "C", "C", "C", "C", "C", "C", "C", "C", "C", "C", "C", "C", "C", "C", "C", "C", "C", "C", "C", "C", "C", "C", "C", "C", "C", "C", "C", "C", "C", "C", "C", "C", "C", "C", "C", "C", "C", "C", "C", "C", "C", "C", "C", "C", "C", "C", "C", "C", "C", "C", "C", "C", "C", "C", "C", "C", "C", "C", "C", "C", "C", "C", "C", "C", "C", "C", "C", "C", "C", "C", "C", "C", "C", "C", "C", "C", "C", "C", "C", "C", "C", "C", "C", "C", "C", "C", "C", "C", "C", "C", "C", "C", "C", "C", "C", "C", "C", "C", "C", "C", "C", "C", "C", "C", "C", "C", "C", "C", "C", "C", "C", "C", "C", "C", "C", "C", "C", "C", "C", "C", "C", "C", "C", "C", "C", "C", "C", "C", "C", "C", "C", "C", "C", "C", "C", "C", "C", "C", "C", "C", "C", "C", "C", "C", "C", "C", "C", "C", "C", "C", "C", "C", "C", "C", "C", "C", "C", "C", "C", "C", "C", "C", "C", "C", "C", "C", "C", "C", "C", "C", "C", "C", "C", "C", "C", "C", "C", "C", "C", "C", "C", "C", "C", "Pd", "Mg", "Mg", "Mg", "Mg", "Pd", "Pd", "Pd", "Pd", "Pd", "Pd", "Pd", "Mg", "Mg", "Mg", "Mg", "Mg", "Mg", "Mg", "Mg", "Pd", "Pd", "Pd", "Pd", "Mg", "Mg", "Mg", "Mg", "Pd", "Pd", "Pd", "Pd"], "cartesian_positions_angstrom": [[-7.222, 3.154, -14.735], [-10.376, 3.155, -14.737], [-0.943, 3.154, -14.712], [-4.069, 3.154, -14.711], [-8.798, 0.963, -14.716], [-11.952, 0.977, -14.701], [-5.645, 0.976, -14.698], [-2.506, 0.98, -14.686], [-8.799, 3.217, -12.559], [-11.931, 3.186, -12.541], [-5.669, 3.184, -12.539], [-7.224, 1.051, -12.462], [-10.373, 1.054, -12.461], [-0.936, 0.95, -12.454], [-4.074, 0.946, -12.449], [-2.504, 3.099, -12.453], [-5.058, 4.335, -10.537], [-12.568, 4.341, -10.537], [-11.344, 2.204, -10.522], [-6.285, 2.202, -10.525], [-8.816, 2.205, -10.52], [-2.52, 4.324, -10.524], [-7.576, -0.003, -10.499], [-1.282, 2.185, -10.499], [-10.054, 0.004, -10.495], [-3.755, 2.181, -10.491], [-6.302, 0.724, -10.088], [-3.775, 0.709, -10.086], [-1.263, 0.713, -10.092], [-11.324, 0.726, -10.084], [-8.812, 0.735, -10.061], [-7.554, 2.918, -10.043], [-10.072, 2.924, -10.041], [-0.012, 2.904, -10.039], [-5.028, 2.898, -10.037], [-2.517, 2.893, -9.996], [-6.292, 0.729, -8.471], [-11.32, 0.733, -8.469], [-7.547, 2.907, -8.463], [-3.777, 0.717, -8.47], [-10.07, 2.914, -8.456], [-8.81, 0.735, -8.459], [-1.257, 0.72, -8.473], [-0.002, 2.905, -8.461], [-5.032, 2.907, -8.46], [-2.514, 2.907, -8.446], [-5.032, 1.451, -7.967], [-8.803, 3.636, -7.96], [-11.331, 3.64, -7.964], [-10.068, 1.462, -7.957], [0.004, 1.445, -7.97], [-2.518, 1.446, -7.967], [-6.294, 3.635, -7.964], [-7.55, 1.458, -7.963], [-3.776, 3.632, -7.955], [-1.256, 3.634, -7.954], [-5.033, 1.448, -6.415], [-11.327, 3.638, -6.415], [-8.814, 3.638, -6.414], [-10.068, 1.458, -6.41], [-6.289, 3.635, -6.416], [-2.51, 1.448, -6.416], [0.004, 1.451, -6.419], [-1.255, 3.635, -6.412], [-3.771, 3.631, -6.411], [-7.549, 1.456, -6.415], [-10.071, 0.005, -5.901], [-8.808, 2.183, -5.901], [-1.253, 2.18, -5.904], [-6.29, 2.18, -5.904], [-7.55, 4.362, -5.905], [-3.772, 2.174, -5.906], [-11.33, 2.181, -5.905], [0.001, 4.362, -5.906], [-5.03, -0.004, -5.897], [-2.514, -0.002, -5.899], [-10.071, 0.006, -4.366], [-8.814, 2.183, -4.359], [-3.78, 2.176, -4.368], [-7.554, -0.001, -4.365], [-1.256, 2.184, -4.364], [-6.295, 2.183, -4.365], [-11.327, 2.182, -4.365], [-12.587, -0.003, -4.369], [-5.038, -0.002, -4.358], [-2.515, -0.001, -4.36], [-3.776, 0.724, -3.854], [-5.035, 2.904, -3.852], [-1.253, 0.729, -3.856], [-2.522, 2.904, -3.855], [-11.332, 0.725, -3.855], [0.004, 2.908, -3.851], [-8.812, 0.726, -3.854], [-10.073, 2.917, -3.853], [-6.296, 0.729, -3.855], [-7.553, 2.908, -3.852], [-3.777, 0.727, -2.313], [-5.036, 2.907, -2.313], [-1.259, 0.727, -2.313], [-2.518, 2.907, -2.313], [-11.33, 0.727, -2.313], [0.0, 2.907, -2.313], [-8.812, 0.727, -2.313], [-10.071, 2.907, -2.313], [-6.294, 0.727, -2.313], [-7.553, 2.907, -2.313], [-2.518, 1.454, -1.799], [-3.777, 3.634, -1.799], [0.0, 1.454, -1.799], [-1.259, 3.634, -1.799], [-10.071, 1.454, -1.799], [-11.33, 3.634, -1.799], [-7.553, 1.454, -1.799], [-8.812, 3.634, -1.799], [-5.036, 1.454, -1.799], [-6.294, 3.634, -1.799], [-2.518, 1.454, -0.257], [-3.777, 3.634, -0.257], [0.0, 1.454, -0.257], [-1.259, 3.634, -0.257], [-10.071, 1.454, -0.257], [-11.33, 3.634, -0.257], [-7.553, 1.454, -0.257], [-8.812, 3.634, -0.257], [-5.036, 1.454, -0.257], [-6.294, 3.634, -0.257], [-1.259, 2.18, 0.257], [-2.518, 4.361, 0.257], [-11.33, 2.18, 0.257], [0.0, 4.361, 0.257], [-8.812, 2.18, 0.257], [-10.071, 4.361, 0.257], [-6.294, 2.18, 0.257], [-7.553, 4.361, 0.257], [-3.777, 2.18, 0.257], [-5.036, 4.361, 0.257], [-1.259, 2.18, 1.799], [-2.518, 4.361, 1.799], [-11.33, 2.18, 1.799], [0.0, 4.361, 1.799], [-8.812, 2.18, 1.799], [-10.071, 4.361, 1.799], [-6.294, 2.18, 1.799], [-7.553, 4.361, 1.799], [-3.777, 2.18, 1.799], [-5.036, 4.361, 1.799], [0.0, 2.907, 2.313], [-1.259, 0.727, 2.313], [-10.071, 2.907, 2.313], [-11.33, 0.727, 2.313], [-7.553, 2.907, 2.313], [-8.812, 0.727, 2.313], [-5.036, 2.907, 2.313], [-6.294, 0.727, 2.313], [-2.518, 2.907, 2.313], [-3.777, 0.727, 2.313], [0.002, 2.9, 3.851], [-1.264, 0.728, 3.855], [-10.072, 2.906, 3.851], [-11.333, 0.726, 3.855], [-7.554, 2.904, 3.855], [-8.813, 0.723, 3.859], [-5.037, 2.901, 3.85], [-6.298, 0.726, 3.853], [-2.512, 2.907, 3.857], [-3.78, 0.723, 3.851], [-6.293, 3.632, 4.367], [-11.333, 3.631, 4.368], [-5.038, 1.448, 4.362], [-7.554, 1.452, 4.366], [-8.813, 3.627, 4.368], [-10.073, 1.454, 4.363], [-2.523, 1.451, 4.365], [-1.251, 3.634, 4.368], [-12.592, 1.45, 4.368], [-3.779, 3.631, 4.367], [-5.034, 1.46, 5.902], [-2.513, 1.454, 5.903], [-11.339, 3.627, 5.92], [-6.296, 3.638, 5.92], [-10.073, 1.453, 5.91], [-7.549, 1.455, 5.912], [-3.779, 3.642, 5.917], [-8.812, 3.629, 5.912], [-12.585, 1.451, 5.913], [-1.261, 3.629, 5.918], [-3.77, 2.183, 6.394], [-1.259, 2.177, 6.415], [-10.072, 4.35, 6.414], [-6.288, 2.183, 6.414], [-11.333, 2.178, 6.423], [-2.516, 4.366, 6.418], [-7.558, 4.36, 6.42], [-5.041, 0.015, 6.421], [-0.008, 4.358, 6.423], [-8.809, 2.18, 6.413], [-3.779, 2.198, 7.946], [-1.268, 2.188, 7.988], [-6.29, 2.188, 7.987], [-11.336, 2.163, 8.004], [-8.811, 2.157, 7.996], [-10.079, 4.345, 8.018], [-7.558, 4.365, 8.035], [-12.586, 4.364, 8.039], [-2.519, 0.022, 8.037], [-5.038, 0.016, 8.041], [-2.538, 2.908, 8.438], [-11.314, 0.723, 8.452], [-5.018, 2.903, 8.444], [-8.836, 0.716, 8.442], [-10.07, 2.871, 8.468], [-0.016, 2.886, 8.473], [-3.779, 0.768, 8.472], [-7.546, 2.885, 8.468], [-6.316, 0.754, 8.489], [-1.239, 0.755, 8.491], [-3.783, 1.994, 10.409], [-2.219, 4.154, 10.409], [-5.35, 4.149, 10.412], [-11.657, 4.067, 10.425], [-8.504, 4.061, 10.423], [-0.624, 1.924, 10.491], [-6.946, 1.919, 10.491], [-10.079, 1.908, 10.525], [-3.783, 4.116, 12.642], [-0.644, 4.125, 12.654], [-6.924, 4.123, 12.656], [-10.079, 4.146, 12.675], [-2.221, 1.944, 12.67], [-5.346, 1.942, 12.67], [-8.499, 1.949, 12.694], [-11.659, 1.95, 12.694], [-2.212, 4.137, 14.905], [-5.352, 4.132, 14.904], [-8.502, 4.139, 14.913], [-11.658, 4.144, 14.914], [-0.643, 1.964, 14.922], [-3.78, 1.948, 14.916], [-6.924, 1.954, 14.921], [-10.081, 1.966, 14.928], [-2.209, 1.971, 17.166], [-5.351, 1.965, 17.158], [-8.506, 1.97, 17.158], [-11.658, 1.976, 17.167], [-0.64, 4.161, 17.157], [-3.777, 4.145, 17.148], [-6.926, 4.143, 17.143], [-10.084, 4.154, 17.149]]}, "structure_relaxed_in_r2scan": {"lattice_angstrom": [[0.0, 4.361, 0.0], [-12.589, 0.0, 0.0], [1.873, 0.977, 34.027]], "species": ["Mg", "Mg", "Mg", "Mg", "Pd", "Pd", "Pd", "Pd", "Pd", "Pd", "Pd", "Mg", "Mg", "Mg", "Mg", "Pd", "C", "C", "C", "C", "C", "C", "C", "C", "C", "C", "C", "C", "C", "C", "C", "C", "C", "C", "C", "C", "C", "C", "C", "C", "C", "C", "C", "C", "C", "C", "C", "C", "C", "C", "C", "C", "C", "C", "C", "C", "C", "C", "C", "C", "C", "C", "C", "C", "C", "C", "C", "C", "C", "C", "C", "C", "C", "C", "C", "C", "C", "C", "C", "C", "C", "C", "C", "C", "C", "C", "C", "C", "C", "C", "C", "C", "C", "C", "C", "C", "C", "C", "C", "C", "C", "C", "C", "C", "C", "C", "C", "C", "C", "C", "C", "C", "C", "C", "C", "C", "C", "C", "C", "C", "C", "C", "C", "C", "C", "C", "C", "C", "C", "C", "C", "C", "C", "C", "C", "C", "C", "C", "C", "C", "C", "C", "C", "C", "C", "C", "C", "C", "C", "C", "C", "C", "C", "C", "C", "C", "C", "C", "C", "C", "C", "C", "C", "C", "C", "C", "C", "C", "C", "C", "C", "C", "C", "C", "C", "C", "C", "C", "C", "C", "C", "C", "C", "C", "C", "C", "C", "C", "C", "C", "C", "C", "C", "C", "C", "C", "C", "C", "C", "C", "C", "C", "C", "C", "C", "C", "C", "C", "C", "C", "C", "C", "C", "C", "C", "C", "Pd", "Mg", "Mg", "Mg", "Mg", "Pd", "Pd", "Pd", "Pd", "Pd", "Pd", "Pd", "Mg", "Mg", "Mg", "Mg", "Mg", "Mg", "Mg", "Mg", "Pd", "Pd", "Pd", "Pd", "Mg", "Mg", "Mg", "Mg", "Pd", "Pd", "Pd", "Pd"], "cartesian_positions_angstrom": [[-7.221, 3.152, -14.7], [-10.382, 3.153, -14.7], [-0.946, 3.146, -14.699], [-4.066, 3.144, -14.698], [-8.801, 0.96, -14.697], [-11.958, 0.97, -14.696], [-5.645, 0.966, -14.698], [-2.506, 0.97, -14.691], [-8.803, 3.199, -12.589], [-11.96, 3.164, -12.578], [-5.644, 3.157, -12.581], [-7.215, 1.045, -12.415], [-10.385, 1.05, -12.414], [-0.951, 0.934, -12.416], [-4.063, 0.928, -12.418], [-2.503, 3.102, -12.513], [-5.057, 4.339, -10.537], [-12.56, 4.338, -10.534], [-11.341, 2.198, -10.529], [-6.277, 2.195, -10.528], [-8.81, 2.199, -10.527], [-2.514, 4.331, -10.532], [-7.568, -0.004, -10.496], [-1.274, 2.19, -10.491], [-10.056, -0.003, -10.494], [-3.764, 2.187, -10.494], [-6.292, 0.722, -10.083], [-3.775, 0.712, -10.09], [-1.254, 0.713, -10.089], [-11.328, 0.726, -10.084], [-8.812, 0.726, -10.071], [-7.543, 2.912, -10.054], [-10.076, 2.916, -10.055], [-0.005, 2.902, -10.036], [-5.026, 2.905, -10.036], [-2.521, 2.898, -10.002], [-6.29, 0.731, -8.477], [-11.328, 0.73, -8.478], [-7.546, 2.901, -8.476], [-3.782, 0.721, -8.479], [-10.078, 2.909, -8.478], [-8.814, 0.736, -8.471], [-1.263, 0.725, -8.477], [-0.011, 2.905, -8.466], [-5.031, 2.91, -8.469], [-2.516, 2.907, -8.451], [-5.033, 1.459, -7.978], [-8.811, 3.633, -7.984], [-11.336, 3.634, -7.978], [-10.073, 1.459, -7.98], [-0.001, 1.451, -7.982], [-2.524, 1.45, -7.973], [-6.294, 3.635, -7.974], [-7.551, 1.451, -7.979], [-3.776, 3.631, -7.963], [-1.26, 3.635, -7.96], [-5.033, 1.454, -6.424], [-11.333, 3.634, -6.427], [-8.816, 3.634, -6.432], [-10.073, 1.458, -6.43], [-6.292, 3.637, -6.423], [-2.519, 1.453, -6.421], [-0.008, 1.451, -6.428], [-1.264, 3.639, -6.417], [-3.775, 3.635, -6.419], [-7.551, 1.45, -6.43], [-10.074, 0.004, -5.917], [-8.81, 2.178, -5.921], [-1.261, 2.183, -5.914], [-6.296, 2.18, -5.913], [-7.556, 4.359, -5.915], [-3.776, 2.181, -5.908], [-11.336, 2.177, -5.918], [-0.003, 4.362, -5.911], [-5.032, 0.003, -5.911], [-2.521, 0.004, -5.908], [-10.07, 0.002, -4.371], [-8.813, 2.178, -4.376], [-3.775, 2.18, -4.364], [-7.551, -0.004, -4.371], [-1.259, 2.183, -4.371], [-6.293, 2.184, -4.367], [-11.328, 2.18, -4.372], [-12.592, -0.001, -4.367], [-5.036, 0.0, -4.368], [-2.516, -0.002, -4.368], [-3.774, 0.724, -3.855], [-5.033, 2.909, -3.854], [-1.261, 0.731, -3.854], [-2.516, 2.908, -3.853], [-11.331, 0.726, -3.856], [0.001, 2.905, -3.855], [-8.808, 0.725, -3.856], [-10.069, 2.908, -3.856], [-6.295, 0.728, -3.856], [-7.557, 2.904, -3.855], [-3.777, 0.727, -2.313], [-5.036, 2.907, -2.313], [-1.259, 0.727, -2.313], [-2.518, 2.907, -2.313], [-11.33, 0.727, -2.313], [0.0, 2.907, -2.313], [-8.812, 0.727, -2.313], [-10.071, 2.907, -2.313], [-6.294, 0.727, -2.313], [-7.553, 2.907, -2.313], [-2.518, 1.454, -1.799], [-3.777, 3.634, -1.799], [0.0, 1.454, -1.799], [-1.259, 3.634, -1.799], [-10.071, 1.454, -1.799], [-11.33, 3.634, -1.799], [-7.553, 1.454, -1.799], [-8.812, 3.634, -1.799], [-5.036, 1.454, -1.799], [-6.294, 3.634, -1.799], [-2.518, 1.454, -0.257], [-3.777, 3.634, -0.257], [0.0, 1.454, -0.257], [-1.259, 3.634, -0.257], [-10.071, 1.454, -0.257], [-11.33, 3.634, -0.257], [-7.553, 1.454, -0.257], [-8.812, 3.634, -0.257], [-5.036, 1.454, -0.257], [-6.294, 3.634, -0.257], [-1.259, 2.18, 0.257], [-2.518, 4.361, 0.257], [-11.33, 2.18, 0.257], [0.0, 4.361, 0.257], [-8.812, 2.18, 0.257], [-10.071, 4.361, 0.257], [-6.294, 2.18, 0.257], [-7.553, 4.361, 0.257], [-3.777, 2.18, 0.257], [-5.036, 4.361, 0.257], [-1.259, 2.18, 1.799], [-2.518, 4.361, 1.799], [-11.33, 2.18, 1.799], [0.0, 4.361, 1.799], [-8.812, 2.18, 1.799], [-10.071, 4.361, 1.799], [-6.294, 2.18, 1.799], [-7.553, 4.361, 1.799], [-3.777, 2.18, 1.799], [-5.036, 4.361, 1.799], [0.0, 2.907, 2.313], [-1.259, 0.727, 2.313], [-10.071, 2.907, 2.313], [-11.33, 0.727, 2.313], [-7.553, 2.907, 2.313], [-8.812, 0.727, 2.313], [-5.036, 2.907, 2.313], [-6.294, 0.727, 2.313], [-2.518, 2.907, 2.313], [-3.777, 0.727, 2.313], [-0.001, 2.909, 3.858], [-1.262, 0.73, 3.853], [-10.072, 2.908, 3.859], [-11.329, 0.727, 3.857], [-7.551, 2.91, 3.859], [-8.81, 0.724, 3.857], [-5.033, 2.912, 3.856], [-6.291, 0.728, 3.854], [-2.519, 2.915, 3.858], [-3.776, 0.73, 3.851], [-6.291, 3.638, 4.368], [-11.332, 3.635, 4.369], [-5.034, 1.456, 4.362], [-7.551, 1.453, 4.367], [-8.811, 3.632, 4.371], [-10.069, 1.452, 4.373], [-2.519, 1.458, 4.361], [-1.259, 3.64, 4.367], [-12.59, 1.452, 4.366], [-3.778, 3.642, 4.368], [-5.033, 1.458, 5.905], [-2.521, 1.461, 5.904], [-11.332, 3.639, 5.919], [-6.29, 3.633, 5.922], [-10.074, 1.449, 5.926], [-7.551, 1.451, 5.917], [-3.773, 3.647, 5.92], [-8.806, 3.63, 5.922], [-12.591, 1.462, 5.916], [-1.257, 3.64, 5.92], [-3.778, 2.188, 6.393], [-1.268, 2.185, 6.409], [-10.067, 4.348, 6.419], [-6.289, 2.179, 6.408], [-11.335, 2.189, 6.418], [-2.512, 4.373, 6.426], [-7.549, 4.356, 6.424], [-5.038, 0.009, 6.424], [0.002, 4.366, 6.421], [-8.808, 2.178, 6.42], [-3.772, 2.197, 7.944], [-1.264, 2.19, 7.978], [-6.281, 2.187, 7.978], [-11.332, 2.18, 7.996], [-8.806, 2.181, 7.997], [-10.068, 4.361, 8.018], [-7.559, 4.364, 8.03], [-12.586, 4.37, 8.028], [-2.518, 0.018, 8.038], [-5.032, 0.018, 8.036], [-2.528, 2.903, 8.44], [-11.308, 0.736, 8.44], [-5.018, 2.902, 8.438], [-8.829, 0.739, 8.439], [-10.07, 2.891, 8.478], [-0.012, 2.896, 8.47], [-3.776, 0.766, 8.477], [-7.535, 2.89, 8.471], [-6.321, 0.749, 8.474], [-1.234, 0.754, 8.478], [-3.785, 1.994, 10.458], [-2.224, 4.167, 10.363], [-5.337, 4.163, 10.362], [-11.66, 4.051, 10.362], [-8.49, 4.047, 10.361], [-0.642, 1.939, 10.524], [-6.916, 1.933, 10.522], [-10.073, 1.894, 10.534], [-3.781, 4.129, 12.639], [-0.643, 4.133, 12.646], [-6.917, 4.129, 12.644], [-10.074, 4.14, 12.644], [-2.221, 1.955, 12.645], [-5.341, 1.953, 12.647], [-8.494, 1.947, 12.648], [-11.655, 1.948, 12.648], [-2.209, 4.133, 14.87], [-5.354, 4.132, 14.871], [-8.5, 4.13, 14.868], [-11.648, 4.131, 14.868], [-0.636, 1.95, 14.879], [-3.781, 1.953, 14.877], [-6.926, 1.949, 14.88], [-10.074, 1.952, 14.877], [-2.205, 1.95, 17.106], [-5.354, 1.952, 17.109], [-8.503, 1.953, 17.109], [-11.649, 1.951, 17.106], [-0.632, 4.13, 17.099], [-3.778, 4.132, 17.099], [-6.929, 4.131, 17.101], [-10.076, 4.134, 17.098]]}}], "notes_on_the_results": {"notes": ["the search could add or remove atoms at the chemical potentials given, as if from a reservoir, and the interface energy includes what that gained; had the two crystals been their only source, with pure elements left over, the same cells would give 3.90 J/m², or less if those elements reacted in turn"]}, "run_times": ["structure search with the learned potential PET-MAD, 5 runs (127 to 248 atoms): 781 to 1,294 s each on 16 vCPUs (AMD EPYC, Intel Xeon).", "r²SCAN relaxation in our DFT code, 4 runs (127 to 248 atoms): 410 to 1,536 s each on 16 vCPUs (Intel Xeon).", "r²SCAN single point in our DFT code (127 atoms): 437 s on 16 vCPUs (Intel Xeon).", "r²SCAN single point in our DFT code, 3 runs (202 to 248 atoms): 113 to 290 s each on 16 vCPUs (AMD EPYC, Intel Xeon)."]}